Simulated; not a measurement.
{"formula": "Co3Si", "space_group": "Pm-3m", "property": "relaxed structure and formation energy", "method": {"name": "r²SCAN", "program": "dft", "known_error": "On magnetic metals in our tests, it missed measured formation enthalpies by 0.08 eV per atom and volumes by 2% on average. Its competing phases and elements may have used any of our builds. Put on one zero, their energies agreed within 0.13 meV per atom in nine of ten, but about one magnetic run in fifty ended in another state."}, "notes": ["A learned potential took the relaxation's first steps, and DFT finished it. No distortion of lower symmetry was looked for, except any that an order of spins or orbitals brings, so the crystal may be unstable against one.", "The hull is built from a list of measured and predicted phases of these elements, in the same method. Most of those were relaxed by a learned potential and then loosely by DFT, which in a few left the potential's cell as it was.", "In our tests the cohesive energies of 22 transition metals missed by 0.4 eV per atom on average, and a compound carries its elements' errors in proportion.", "The states at the Fermi level are averaged over about 0.1 eV.", "The formation energy is relative to ferromagnetic fcc Co (lower in r²SCAN than its usual form) and diamond Si.", "r²SCAN puts the magnetic metals Cr, Fe and Co too low in energy beside many of their compounds, so one that has been made can seem unstable, most of all where that element is among its competing phases. In our tests, the formation energies of CoSb, Co₂P, Zr₂Co, HfCo₂, FeGe, FeSi and Cr₃Si lay about 0.1 to 0.2 eV per atom above measured ones, but those of Pt's alloys with Cr or Fe (CrPt₃, FePt, FePt₃ and Fe₃Pt) lay about as far below.", "r²SCAN can give a metal moments that are too large, or that the real one lacks, and can choose the wrong order."], "values": {"formation_energy_eV_per_atom": -0.125, "energy_above_hull_meV_per_atom": 115, "cohesive_energy_eV_per_atom": 4.84, "band_gap_eV": 0.0, "states_at_fermi_level_per_eV_per_atom": 0.75, "unenhanced_sommerfeld_coefficient_mJ_per_K2_per_mol_of_atoms": 1.78, "density_g_per_cm3": 7.83, "volume_Å3_per_atom": 10.86, "magnetic_order": "ferromagnetic", "kind_of_order_is_decided_in_this_method": true, "net_moment_μB_per_formula_unit": 4.45, "dimensions_of_bonding": 3, "is_polar": false, "nearest_neighbours_Å": {"Co–Co": 2.49, "Co–Si": 2.49}, "neighbours": {"Co": "8 Co at 2.49 Å and 4 Si at 2.49 Å [cuboctahedron]", "Si": "12 Co at 2.49 Å [cuboctahedron]"}, "shortest_distances_of_other_pairs_Å": {"Si–Si": 3.52}, "lowest_mixture_of_other_formulas": [{"formula": "CoSi", "space_group": "P2_13", "share_of_atoms": 0.5, "formation_energy_eV_per_atom": -0.479, "structure_is_from": "the Materials Project"}, {"formula": "Co", "share_of_atoms": 0.5}], "energy_above_that_mixture_meV_per_atom": 115}, "measured": ["Measured on Co3Si (phase not stated): band gap 0 eV (metallic, no gap)."], "structure": {"cell": {"a": 3.515}, "sites": [["Co", "3c", 0, 0.5, 0.5], ["Si", "1a", 0, 0, 0]], "relaxed_in": "r²SCAN", "before_relaxation": {"source": "a calculated one from the Alexandria database", "space_group": "Pm-3m", "cell": {"a": 3.48}, "sites": [["Co", "3c", 0, 0.5, 0.5], ["Si", "1a", 0, 0, 0]]}}, "notes_on_the_results": {"notes": ["Another structure of this formula, one built by analogy with a form of Fe₃Si, in space group Fm-3m, lies 115 meV per atom below the crystal. That structure has a formation energy of −0.240 eV per atom and 10.7 Å³ per atom, and is listed with 4 atoms in its primitive cell. On its own mesh of k-points, that structure's gap is zero in r²SCAN."]}, "run_times": {"relaxation_and_ground_state": ["The learned potential PET-OMat, first guess at the structure, which DFT may not use (4 atoms): 12 s on 4 vCPUs (AMD EPYC).", "r²SCAN single point, 9 runs: from 5 s (4 atoms, 11×11×11 k-mesh, light settings) to 39 s (8 atoms, 512 k-points, spin-polarised, light settings) on 4 vCPUs (Intel Xeon), summing to 2.5 min.", "r²SCAN single point, 3 runs (spin-polarised): from 11 s (16 atoms, 256 k-points, light settings) to 34 s (16 atoms, 1,372 k-points) on 16 vCPUs (Intel Xeon), summing to 71 s.", "r²SCAN relaxation (4 atoms, 864 k-points, spin-polarised, 11 steps): 20 s on 4 vCPUs (Intel Xeon).", "r²SCAN relaxation, 6 runs (spin-polarised): from 9 s (8 atoms, 432 k-points, 2 steps) to 35 s (16 atoms, 256 k-points, 8 steps) on 16 vCPUs (Intel Xeon), summing to 2.0 min.", "r²SCAN single point with band energies (4 atoms, 5,488 k-points, bands at 176 k-points, spin-polarised): 34 s on 4 vCPUs (Intel Xeon).", "Together these used 65 vCPU-minutes."]}}